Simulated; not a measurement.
{"material": "amorphous Ti₀.₆Ta₀.₄O₂.₂ on GaN", "family": "amorphous insulators on GaN and silicon carbide", "design": {"channel": "GaN", "host": "Ti", "guest": "Ta", "share": 0.4, "nitrogen": 0}, "what": "one cell of amorphous Ti₀.₆Ta₀.₄O₂.₂", "formula": "Ta12Ti18O66", "method": "Quenched from the melt with the learned potential PET-MAD, which also gave the vibrations, and relaxed with its cell in r²SCAN (our DFT code). The gap with vibrations is from one snapshot, so its difference from the gap at rest is noisy. A gap is at Γ. It passes over one filled level for every 20 anions, and up to as many empty ones that are spread over fewer than ten atoms. The optical permittivity is from r²SCAN in VASP.", "check_against_measurements": {"summary": "Barriers for holes were compared with 18 photoemission values from three groups, mostly of simple oxides on GaN. A change of insulator within one group's values was 0.63 eV off, against 1.03 eV for predicting no change, but among the metal oxides alone it was hardly better than predicting no change. Barriers for electrons failed the same check (1.6 eV off, no better than no change), and oxynitrides, the interface's own dipole and the other properties are unchecked.", "properties": {"barrier for holes": {"bar": "missed, with an error in a change of 0.63 eV, where 0.5 was allowed and predicting no change gives 1.03", "least_change_taken_as_resolved": "0.65 eV"}}, "failed": {"barrier for electrons": "an error in a change of 1.63 eV, against a bar of 0.50 and 1.60 for predicting no change"}}, "known_limit": "Against 12 measured cases on GaN and SiC, ten of this method's conduction edges were within about 0.8 eV, as often high as low. MgO's was about 3 eV too low, and that of an oxide of Al and Ti 1.5 eV too high. So a change in the barrier for electrons between insulators was no better than predicting none.", "caveats": ["By our own rule, a cell is partly crystallised if its cations' strongest Bragg peak is over half a perfect crystal's. Glassy ones have 0.15 to 0.4 of it, and some lie between.", "The hybrid's gaps of these glasses can miss those of real films by about 2 eV either way. Silica's is 9.9 eV against a measured 8.9 (Afanas'ev and Stesmans, 2000), and MgO's barriers on GaN are 2.3 eV for holes and 0.1 for electrons, against a measured 1.2 and 2.8 (Supardan and colleagues, 2019)."], "quench_ps": 13.8, "partly_crystallised": false, "density_g_cm3": 4.927, "optical_permittivity_zz": 4.384, "gap_ev": {"r2scan": 3.519, "hse06": 4.698, "dielectric_dependent_pbe0": 5.256, "dielectric_dependent_pbe0_with_vibrations": 4.906}, "cations": {"Ta": {"anions_around": 5.583, "median_bond_angstrom": 1.945}, "Ti": {"anions_around": 5.167, "median_bond_angstrom": 1.907}}, "largest_force_left_ev_angstrom": 0.059, "structure_from_learned_potential": {"lattice_angstrom": [[11.201, 0.0, 0.0], [0.0, 11.201, 0.0], [0.0, 0.0, 11.201]], "sites_fractional": [["O", 0.7507, 0.301, 0.1427], ["Ta", 0.3043, 0.6825, 0.1461], ["O", 0.283, 0.7241, 0.7756], ["O", 0.6845, 0.3834, 0.7706], ["Ti", 0.4799, 0.7765, 0.3681], ["O", 0.6754, 0.0402, 0.5044], ["O", 0.3129, 0.9222, 0.9169], ["Ti", 0.444, 0.4087, 0.5655], ["O", 0.172, 0.0637, 0.3146], ["O", 0.6297, 0.037, 0.1001], ["O", 0.5304, 0.8631, 0.9735], ["O", 0.1263, 0.0709, 0.0283], ["O", 0.7355, 0.5807, 0.8534], ["O", 0.2776, 0.3647, 0.0458], ["Ta", 0.2505, 0.9714, 0.058], ["Ti", 0.9372, 0.7387, 0.3497], ["O", 0.8803, 0.3901, 0.9043], ["O", 0.5095, 0.1438, 0.3124], ["Ti", 0.3145, 0.1629, 0.6812], ["O", 0.9713, 0.5704, 0.764], ["O", 0.9213, 0.9473, 0.3275], ["O", 0.1515, 0.2161, 0.6287], ["Ti", 0.3756, 0.8679, 0.5856], ["Ti", 0.0061, 0.1164, 0.9161], ["Ti", 0.5731, 0.4878, 0.8208], ["O", 0.7993, 0.8135, 0.7709], ["O", 0.3704, 0.6782, 0.9954], ["O", 0.8105, 0.81, 0.4496], ["O", 0.3574, 0.0558, 0.1563], ["O", 0.9022, 0.1756, 0.0208], ["O", 0.3744, 0.5208, 0.1792], ["O", 0.1577, 0.5859, 0.1176], ["Ti", 0.6877, 0.7094, 0.7231], ["Ta", 0.9934, 0.2003, 0.6122], ["O", 0.036, 0.3662, 0.1533], ["Ti", 0.2379, 0.3289, 0.8902], ["O", 0.59, 0.6605, 0.377], ["O", 0.9618, 0.1956, 0.4385], ["Ti", 0.9417, 0.8076, 0.8525], ["O", 0.6829, 0.7326, 0.112], ["O", 0.9515, 0.1238, 0.7535], ["O", 0.3048, 0.1841, 0.8371], ["O", 0.0936, 0.2638, 0.8989], ["O", 0.5962, 0.5103, 0.0228], ["Ti", 0.7396, 0.6129, 0.0223], ["O", 0.2569, 0.9891, 0.6647], ["O", 0.2713, 0.2954, 0.2672], ["O", 0.5149, 0.2874, 0.1275], ["Ti", 0.5888, 0.8643, 0.1207], ["Ta", 0.4225, 0.7884, 0.8588], ["Ti", 0.0225, 0.0572, 0.3842], ["O", 0.8673, 0.5276, 0.0922], ["O", 0.5154, 0.5067, 0.6694], ["O", 0.3501, 0.3233, 0.6587], ["O", 0.3476, 0.1495, 0.4685], ["Ta", 0.3208, 0.1465, 0.3024], ["Ti", 0.7248, 0.6645, 0.4742], ["O", 0.9735, 0.7419, 0.1874], ["Ta", 0.2349, 0.6268, 0.4582], ["O", 0.3174, 0.7092, 0.3212], ["Ti", 0.1835, 0.4304, 0.2024], ["Ta", 0.6395, 0.1697, 0.1917], ["O", 0.9718, 0.9502, 0.907], ["O", 0.2139, 0.8173, 0.5258], ["Ti", 0.7475, 0.9592, 0.3818], ["Ta", 0.8932, 0.3404, 0.0639], ["O", 0.0516, 0.7961, 0.7194], ["Ta", 0.1417, 0.6243, 0.7752], ["Ta", 0.8417, 0.4625, 0.7488], ["Ti", 0.996, 0.6483, 0.0664], ["O", 0.545, 0.6719, 0.8189], ["O", 0.4413, 0.4053, 0.8906], ["O", 0.7656, 0.5816, 0.6273], ["O", 0.1694, 0.5912, 0.6102], ["Ta", 0.5283, 0.1259, 0.4996], ["O", 0.0297, 0.0139, 0.545], ["O", 0.4667, 0.8724, 0.7201], ["Ti", 0.1258, 0.9037, 0.623], ["O", 0.1695, 0.5071, 0.3389], ["O", 0.7505, 0.1101, 0.298], ["O", 0.6287, 0.8897, 0.3009], ["O", 0.8436, 0.608, 0.3742], ["Ta", 0.4522, 0.4221, 0.0609], ["O", 0.4533, 0.7958, 0.1911], ["O", 0.0727, 0.6989, 0.4135], ["O", 0.2076, 0.8278, 0.1303], ["O", 0.9161, 0.3489, 0.6455], ["O", 0.8674, 0.7191, 0.9784], ["O", 0.6379, 0.7623, 0.585], ["O", 0.1998, 0.4824, 0.8347], ["O", 0.3488, 0.4969, 0.4707], ["O", 0.4003, 0.7193, 0.5171], ["O", 0.471, 0.1056, 0.6533], ["O", 0.5539, 0.2908, 0.5064], ["O", 0.0786, 0.7045, 0.9269], ["O", 0.4522, 0.9311, 0.4563]]}, "structure_after_r2scan": {"lattice_angstrom": [[11.029, -0.102, 0.003], [-0.102, 10.908, -0.129], [0.003, -0.129, 11.457]], "sites_fractional": [["O", 0.7675, 0.2947, 0.134], ["Ta", 0.3071, 0.684, 0.1522], ["O", 0.2817, 0.7206, 0.7811], ["O", 0.6678, 0.3726, 0.7621], ["Ti", 0.4835, 0.7755, 0.3732], ["O", 0.6832, 0.0469, 0.5086], ["O", 0.3066, 0.9279, 0.9258], ["Ti", 0.4599, 0.4262, 0.5655], ["O", 0.1809, 0.0582, 0.3091], ["O", 0.6456, 0.0331, 0.1086], ["O", 0.5305, 0.8669, 0.9834], ["O", 0.114, 0.0679, 0.0323], ["O", 0.7239, 0.5736, 0.8461], ["O", 0.2724, 0.3613, 0.0552], ["Ta", 0.245, 0.9756, 0.0664], ["Ti", 0.9377, 0.7425, 0.3428], ["O", 0.8675, 0.3878, 0.8917], ["O", 0.518, 0.1467, 0.3183], ["Ti", 0.3164, 0.1794, 0.6742], ["O", 0.9573, 0.58, 0.7618], ["O", 0.9233, 0.9458, 0.3225], ["O", 0.1621, 0.2423, 0.6106], ["Ti", 0.3821, 0.8753, 0.5915], ["Ti", 0.001, 0.0997, 0.9113], ["Ti", 0.5625, 0.4794, 0.8241], ["O", 0.7839, 0.7963, 0.7643], ["O", 0.3627, 0.6848, 0.0014], ["O", 0.817, 0.8119, 0.4527], ["O", 0.3613, 0.0648, 0.1542], ["O", 0.879, 0.1599, 0.9929], ["O", 0.3834, 0.5233, 0.1806], ["O", 0.1559, 0.5811, 0.1229], ["Ti", 0.6604, 0.6961, 0.7119], ["Ta", 0.0051, 0.2004, 0.6041], ["O", 0.0344, 0.3534, 0.1613], ["Ti", 0.22, 0.3325, 0.9037], ["O", 0.5883, 0.6519, 0.38], ["O", 0.975, 0.2006, 0.4338], ["Ti", 0.9273, 0.7905, 0.8397], ["O", 0.6833, 0.7205, 0.1105], ["O", 0.9961, 0.1136, 0.7456], ["O", 0.2727, 0.1951, 0.8263], ["O", 0.0667, 0.2808, 0.9391], ["O", 0.5961, 0.4986, 0.015], ["Ti", 0.7424, 0.602, 0.0156], ["O", 0.2606, 0.9979, 0.6664], ["O", 0.2784, 0.3002, 0.2728], ["O", 0.5195, 0.2825, 0.1321], ["Ti", 0.5951, 0.8598, 0.1247], ["Ta", 0.4195, 0.7945, 0.8675], ["Ti", 0.0304, 0.0579, 0.3767], ["O", 0.8798, 0.5197, 0.079], ["O", 0.5301, 0.5333, 0.6699], ["O", 0.3754, 0.3361, 0.6645], ["O", 0.3509, 0.155, 0.4707], ["Ta", 0.332, 0.1509, 0.3052], ["Ti", 0.7292, 0.6616, 0.4726], ["O", 0.9683, 0.7458, 0.1822], ["Ta", 0.233, 0.6287, 0.4605], ["O", 0.3189, 0.7114, 0.3274], ["Ti", 0.178, 0.4263, 0.2075], ["Ta", 0.6542, 0.1732, 0.1947], ["O", 0.9526, 0.9386, 0.9011], ["O", 0.2159, 0.8194, 0.5348], ["Ti", 0.7524, 0.9629, 0.3856], ["Ta", 0.9104, 0.3293, 0.0423], ["O", 0.0523, 0.7979, 0.719], ["Ta", 0.1366, 0.6243, 0.7702], ["Ta", 0.8301, 0.4577, 0.7444], ["Ti", 0.0011, 0.6513, 0.0623], ["O", 0.5345, 0.6697, 0.8346], ["O", 0.4277, 0.3997, 0.8969], ["O", 0.7595, 0.5752, 0.6178], ["O", 0.1617, 0.5893, 0.6075], ["Ta", 0.5346, 0.1326, 0.5013], ["O", 0.0346, 0.0154, 0.5349], ["O", 0.4696, 0.8721, 0.7283], ["Ti", 0.1249, 0.9112, 0.6266], ["O", 0.1666, 0.507, 0.3437], ["O", 0.7595, 0.1162, 0.3056], ["O", 0.6334, 0.8862, 0.306], ["O", 0.8432, 0.6063, 0.3667], ["Ta", 0.4504, 0.4145, 0.065], ["O", 0.4567, 0.7956, 0.1973], ["O", 0.0746, 0.7086, 0.4083], ["O", 0.2059, 0.8292, 0.1391], ["O", 0.9109, 0.3385, 0.6468], ["O", 0.8636, 0.7133, 0.9728], ["O", 0.6325, 0.7627, 0.5775], ["O", 0.1855, 0.4761, 0.8311], ["O", 0.3509, 0.497, 0.4748], ["O", 0.4009, 0.7219, 0.5212], ["O", 0.4732, 0.1122, 0.6517], ["O", 0.5658, 0.3021, 0.5082], ["O", 0.0789, 0.7026, 0.9238], ["O", 0.4584, 0.9366, 0.4621]]}, "run_times": ["r²SCAN and HSE06 on the channel's crystal in our DFT code (4 atoms): 11 s on 16 vCPUs (Intel Xeon).", "melt, quench and vibrations of the glass with PET-MAD, 6 runs (96 atoms): 2,387 to 5,076 s each on 4 vCPUs (AMD EPYC).", "r²SCAN relaxation of the glass in our DFT code, 6 runs (96 atoms): 138 to 1,057 s each on 16 vCPUs (AMD EPYC, Intel Xeon).", "levels of the glass in our DFT code, once with HSE06 and twice with dielectric-dependent PBE0, 6 runs (96 atoms): 223 to 655 s each on 16 vCPUs (AMD EPYC, Intel Xeon).", "melt and quench of the insulator on the channel with PET-MAD, 10 runs (289 atoms): 790 to 1,932 s each on 16 vCPUs (AMD EPYC, Intel Xeon).", "r²SCAN relaxation of the stack in our DFT code, 10 runs (379 atoms): 419 to 1,369 s each on 16 vCPUs (AMD EPYC, Intel Xeon)."]}